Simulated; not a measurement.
{"formula": "VFe2Ir5", "space_group": "Fmm2", "property": "altermagnetism and spin splitting", "method": {"name": "r²SCAN", "program": "dft", "known_error": "Its classing of a given order agreed with a second analysis for all 137 antiferromagnets in our tests, so it is as sure as the calculated order and structure."}, "notes": ["The values leave out spin–orbit coupling.", "The remaining notes are on the crystal's structure and ground state.", "r²SCAN puts the magnetic metals Cr, Fe and Co too low in energy beside many of their compounds, so one that has been made can seem unstable, most of all where that element is among its competing phases.", "r²SCAN can give a metal moments that are too large, or that the real one lacks, and can choose the wrong order."], "structure": {"cell": {"a": 5.444, "b": 8.584, "c": 9.286}, "sites": [["V", "4a", 0, 0, 0], ["Fe", "8c", 0, 0.2471, 0.3278], ["Ir", "4a", 0, 0, 0.4992], ["Ir", "8b", 0.25, 0.25, 0.0783], ["Ir", "8d", 0.249, 0, 0.757]], "relaxed_in": "r²SCAN", "starting_structure": "a calculated one from the Alexandria database"}, "values": {"is_altermagnet": false, "largest_spin_moment_within_a_sphere_μB": 3.07, "best_other_order_less_best_altermagnet_meV_per_magnetic_atom": -285}, "ground_state": {"method": "r²SCAN", "program": "dft", "energy_above_hull_meV_per_atom": 107, "magnetic_order": "antiferromagnetic"}, "notes_on_the_results": {"notes": ["In the calculated order, spins are opposed in all of the Fe–Fe pairs at 2.72 Å. The real crystal's pattern can be another.", "It isn't an altermagnet, since a translation takes one spin's atoms to the other's, which makes the two spins' bands the same at every k-point. Of the orders that were searched, the best altermagnet lies 285 meV per Fe higher. That compares the best order of each sort on the structure and k-points of the search's rougher runs, and so leaves out what each gains by relaxing."]}}